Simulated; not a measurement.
{"formula": "Au6Sn2Sb", "space_group": "C2/m", "property": "Bader charges", "method": {"name": "r²SCAN, with Bader's analysis of the density", "program": "our DFT code", "known_error": "In our tests on over 100 crystals, our DFT code's and VASP's mean charges of an element differed by 0.01 e in the median, and by about 0.3 e at most, in perchlorates, where our DFT code's match a calculation with all the electrons."}, "notes": ["Sites are numbered by element in the order of the structure's list, and are given only where an element's atoms differ by 0.05 e or more.", "A Bader charge is not an oxidation state: in a salt it's usually smaller, and in an alloy it also counts how the atoms share the space.", "Our own script averages the atoms' charges, and gives any maximum of the density on a bond between two like atoms of a non-metal or metalloid to those atoms.", "Electrons between the atoms, as in an electride, count as an atom's unless the density has a maximum there.", "The values leave out spin–orbit coupling."], "values": {"mean_charges_e": {"Au": -0.39, "Sn": 0.85, "Sb": 0.61}, "charges_of_unlike_sites_e": {"Au1": -0.37, "Au2": -0.46, "Au3": -0.32}, "mean_basin_volumes_Å3": {"Au": 21.3, "Sn": 18.8, "Sb": 19.8}}, "structure": {"cell": {"a": 8.454, "b": 5.208, "c": 8.7, "beta": 104.52}, "sites": [["Au", "4i", 0.05, 0, 0.6738], ["Au", "4i", 0.2806, 0, 0.3107], ["Au", "4i", 0.33, 0, 0.9778], ["Sn", "4i", 0.3797, 0, 0.6481], ["Sb", "2a", 0, 0, 0]], "relaxed_in": "r²SCAN", "starting_structure": "a calculated one from the Alexandria database"}, "ground_state": {"method": "r²SCAN", "program": "our DFT code", "energy_above_hull_meV_per_atom": 71, "magnetic_order": "none"}, "run_times": {"this_property": ["Our DFT code, r²SCAN single point with Bader charges (9 atoms, 500 k-points): 12 s on 16 vCPUs (AMD EPYC)."]}}